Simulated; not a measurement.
{"material": "amorphous B₄₉H₃₀N₂₁ at 2.651 g/cm³", "nominal_atomic_percent": {"B": 49.0, "H": 30.0, "N": 21.0}, "how_its_cells_were_made": "Learned potentials (NEPs) cooled 6 melts of about 127 atoms (starting temperature 3700 to 4000 K) at 8.4 to 35 K/ps, at the stated density. Of several coolings of each, the amorphous one of lowest energy was annealed by the learned potential PET-MAD. The amorphous ones were 6 from NEP89. VASP, in r²SCAN+rVV10 without spin, then relaxed each glass's atoms at 0 K. Springs hindered gas molecules from forming while it was hot. The density is an input. So fast a quench leaves far more dangling bonds than a real film has, and the composition may really crystallise or unmix.", "cell": "Number 2 of 6. One cell's values scatter about the glass's.", "atoms_in_the_cell": {"B": 62, "H": 38, "N": 26}, "structure": {"method": "A learned potential's quench, last relaxed in r²SCAN+rVV10 by our DFT code.", "cubic_cell_side_angstrom": 8.759, "positions_angstrom": {"B": [[1.57, 2.41, 0.21], [8.35, 5.82, 6.83], [6.21, 6.36, 8.28], [7.57, 0.87, 3.13], [4.83, 2.58, 5.49], [1.73, 8.64, 0.26], [5.36, 3.89, 7.7], [8.1, 2.11, 4.75], [4.07, 4.98, 1.09], [0.13, 4.72, 7.97], [5.45, 8.31, 6.43], [6.09, 0.06, 3.95], [6.65, 4.08, 3.35], [3.91, 1.8, 0.71], [7.5, 3.44, 5.64], [4.15, 0.89, 5.7], [3.06, 4.88, 3.28], [6.53, 1.67, 4.18], [8.15, 0.88, 0.57], [6.76, 2.75, 7.03], [2.56, 6.87, 1.89], [6.39, 7.99, 7.88], [3.84, 8.06, 6.9], [7.15, 1.11, 6.69], [4.43, 2.48, 7.67], [5.83, 3.82, 6.04], [8.36, 4.15, 3.21], [1.4, 7.25, 6.72], [7.49, 7.84, 3.69], [1.67, 5.15, 8.3], [1.01, 8.64, 2.58], [0.72, 1.03, 7.06], [7.81, 5.81, 8.63], [6.56, 4.8, 4.93], [5.12, 5.57, 7.18], [4.26, 6.31, 4.58], [3.61, 6.43, 7.36], [6.6, 5.06, 0.66], [4.88, 8.71, 8.03], [4.62, 6.8, 6.07], [6.08, 2.08, 1.87], [4.54, 0.44, 3.18], [3.78, 7.57, 8.64], [5.84, 0.9, 5.51], [2.56, 4.97, 5.89], [5.73, 5.05, 2.06], [5.0, 7.6, 3.3], [8.35, 3.17, 7.84], [5.95, 6.58, 2.51], [5.3, 5.16, 3.87], [7.25, 6.29, 5.56], [3.76, 3.53, 0.2], [1.12, 3.1, 2.42], [0.59, 0.13, 4.92], [2.3, 2.56, 5.92], [0.23, 4.06, 6.46], [4.58, 6.08, 8.75], [8.18, 5.02, 5.34], [8.22, 4.28, 0.65], [5.4, 7.56, 0.38], [1.88, 6.91, 4.25], [6.22, 6.79, 6.63]], "H": [[7.13, 3.12, 8.15], [2.76, 2.82, 3.68], [0.96, 3.18, 4.43], [5.96, 4.1, 0.05], [5.03, 0.38, 1.43], [4.33, 4.33, 3.71], [2.91, 8.59, 4.34], [7.42, 3.43, 0.9], [7.74, 7.24, 4.96], [2.86, 1.34, 4.11], [3.2, 3.21, 2.12], [1.77, 0.82, 2.67], [1.16, 4.98, 4.25], [1.45, 0.87, 4.69], [0.13, 6.87, 7.0], [5.04, 2.87, 3.41], [4.2, 2.79, 4.51], [4.87, 4.2, 1.77], [1.0, 5.11, 1.79], [2.23, 2.18, 4.82], [0.11, 6.12, 3.71], [2.22, 3.52, 7.51], [4.07, 8.08, 2.58], [6.86, 4.46, 2.15], [1.68, 5.83, 0.48], [0.08, 7.76, 0.98], [5.9, 2.86, 1.02], [5.89, 7.95, 1.36], [8.06, 6.43, 2.16], [2.98, 8.67, 6.36], [4.12, 7.47, 4.2], [1.7, 1.66, 6.55], [8.38, 6.67, 0.41], [1.19, 2.22, 1.55], [8.31, 8.43, 7.76], [2.74, 1.21, 8.01], [3.62, 4.47, 6.05], [5.85, 1.56, 8.74]], "N": [[3.55, 0.63, 4.31], [8.66, 8.74, 3.58], [0.32, 1.95, 8.3], [0.2, 5.19, 4.1], [0.49, 8.68, 1.13], [6.02, 2.73, 3.23], [3.18, 5.6, 2.07], [0.3, 2.84, 3.71], [3.67, 2.15, 6.45], [7.36, 1.32, 1.74], [1.6, 3.83, 5.95], [2.55, 3.44, 2.9], [4.93, 1.33, 8.4], [7.46, 0.21, 8.02], [0.36, 4.31, 1.86], [2.3, 3.71, 8.53], [1.7, 7.34, 2.91], [1.28, 7.58, 5.31], [2.52, 1.29, 0.24], [2.71, 7.71, 0.78], [4.7, 1.23, 1.92], [8.52, 1.03, 5.88], [7.32, 6.87, 2.68], [2.76, 5.72, 4.5], [2.25, 5.96, 7.08], [1.27, 8.48, 7.56]]}}, "density": {"method": "It's an input.", "g_per_cm3": 2.65}, "pressure": {"method": "The static pressure at that density, in r²SCAN+rVV10 by our DFT code.", "known_error": "It was within 1.5 GPa of VASP's in 19 films. It depends on the quench, and isn't a prediction of a deposited film's stress.", "caution": "Some of these results are doubtful; see the notes after them.", "gpa": 31.3, "notes_on_the_results": {"caution": ["At this density the quenched network is strongly compressed, so the values below aren't those of a film that is free of stress."]}}, "thermal_conductivity": {"method": "Calculated by the harmonic theory of Allen and Feldman, in r²SCAN+rVV10 without spin, by our plane-wave PAW DFT code. That relaxed the cell's atoms again at its volume, to 0.003 eV/Å, and found its force constants by perturbation theory, at 500 eV and the k-point (¼, ¼, ¼). They were interpolated to 4×4×4 wavevectors, with the long-ranged forces of the Born charges. A mode's diffusivity sums its couplings to the others by the heat flux, and we gave that sum's delta function a Gaussian's standard deviation of 2.4 meV, which is four spacings of the lower half of the modes. The modes have Bose–Einstein statistics, and the structure is frozen at every temperature. Anharmonicity, the long free paths of sound waves, any electrons' heat and a film's interfaces are left out.", "known_error": "It failed its check, and can read far too low. For 17 films of silicon nitride, silicon and carbon at room temperature, it gave a median 0.7 of the measured value, and 0.4 to 1.0 for eight in ten. It told them apart no better than one constant does. Hydrogenated silicon came out at a third of the measured value, and a bulk diamond-like carbon at under a tenth. Three carbon films read 0.8 to 1.5 at room temperature, and 0.4 to 0.9 at 100 K.", "cautions": ["Some of these results are doubtful; see the notes after them."], "at_300_k_w_per_m_k": 1.67, "along_x_y_and_z_at_300_k_w_per_m_k": [1.56, 1.63, 1.81], "by_temperature_w_per_m_k": {"100 K": 0.45, "150 K": 0.809, "200 K": 1.14, "250 K": 1.43, "300 K": 1.67, "400 K": 2.02, "500 K": 2.24, "600 K": 2.39}, "notes_on_the_results": {"cautions": ["In this cell, halving or doubling the Gaussian changes the value at 300 K by 13%.", "In this cell, halving or doubling the Gaussian changes the value at 100 K by 38%."]}}, "dielectric_response": {"method": "Perturbation theory in r²SCAN+rVV10 by our DFT code, on a shifted 2×2×2 mesh, with the ions' part from the harmonic modes at Γ. One soft mode can dominate that part in a cell.", "known_error": "These weren't checked against measurements, and defect levels in a quenched cell's gap can inflate them. In 16 cells the electronic constant was a median 7% above that of a method in VASP, and the static one 11%.", "electronic_dielectric_constant": 7.02, "static_dielectric_constant": 10.3, "mean_born_charges_e": {"B": 0.86, "H": 0.03, "N": -2.11}}, "run_times": ["r²SCAN+rVV10 relaxation, perturbation theory with a field and Allen–Feldman sums in our DFT code (126 atoms): 433 s on 16 vCPUs (AMD EPYC)."]}